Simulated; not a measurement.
{"formula": "Fe2SnSb2", "space_group": "C2/c", "property": "Mössbauer parameters", "of": {"nucleus": "119Sn"}, "method": {"name": "r²SCAN", "program": "dft", "known_error": "In our tests its isomer shifts missed 27 measured ones by 0.12 mm/s on average, and its splittings were typically a quarter off, and too large for tin(II)."}, "notes": ["The parameters are for atoms at rest. Velocities are for the γ ray of 23.87 keV. The splitting has the sign of eQVzz, for the excited level's tabulated quadrupole moment Q of −132 mb (Stone, IAEA, INDC(NDS)-0833, 2021).", "The hyperfine field rests on the calculated magnetic order, leaves out its orbital and dipolar parts, and isn't given as a value. At Sb in Pd₂MnSb it was 15% too large (Phys. Rev. C 13, OSTI 7362589).", "The isomer shift is against CaSnO₃ or SnO₂, from the density at the nucleus by a straight line that is fitted to the measured shifts of 27 sites. How well it ranks similar crystals hasn't been tested.", "Spin–orbit coupling is left out, which can move the gradients at and beside Sn and Sb. In our tests it moved some heavy elements' by next to nothing, and Bi's in Bi₂Se₃ by over half.", "The gradients are those of the magnetic state, whose order, uneven filling of the orbitals or slight distortion can give a site a gradient or an asymmetry that the structure's symmetry forbids.", "The remaining notes are on the crystal's structure and ground state.", "r²SCAN puts the magnetic metals Cr, Fe and Co too low in energy beside many of their compounds, so one that has been made can seem unstable, most of all where that element is among its competing phases.", "r²SCAN can give a metal moments that are too large, or that the real one lacks, and can choose the wrong order."], "structure": {"cell": {"a": 11.45, "b": 6.902, "c": 6.56, "beta": 125.78}, "sites": [["Fe", "8f", 0.0794, 0.2431, 0.4798], ["Sn", "4e", 0, 0.5947, 0.25], ["Sb", "8f", 0.1742, 0.0828, 0.236]], "relaxed_in": "r²SCAN", "starting_structure": "a calculated one from the Alexandria database"}, "values": {"sites": {"Sn": {"isomer_shift_mm_per_s": 2.28, "quadrupole_splitting_mm_per_s": -2.24, "Vzz_1e21_V_per_m2": 27.0, "asymmetry": 0.12, "Vzz_axis": "at 87° to its shortest bond (to Fe)", "contact_hyperfine_field_T": null}}}, "ground_state": {"method": "r²SCAN", "program": "dft", "energy_above_hull_meV_per_atom": 175, "magnetic_order": "antiferromagnetic"}, "notes_on_the_results": {"notes": ["At Sn the calculation gives a contact hyperfine field of size 4.4 T.", "By Löwdin's projections, Sn's valence shell holds 1.65 s and 2.66 p electrons, of which the p orbital along the axis of Vzz holds 0.70 electrons, and the two across it 0.98 each on average. These counts move charge from anions to cations, so they compare only between sites with like neighbours, and to about 0.03 electron. In our tests such counts followed large changes of a gradient, but not always those of about 10%. In a few test crystals an s electron was worth about +3.6 mm/s of shift, and a p electron −0.4."]}, "run_times": {"this_property": ["r²SCAN single point with electric field gradients, 2 runs (10 atoms, spin-polarised): 3.2 min (945 k-points) and 9.7 min (1,872 k-points) on 16 vCPUs.", "r²SCAN single point (10 atoms, 432 k-points, spin-polarised): 2.1 min on 16 vCPUs (AMD EPYC).", "Together these used 4.0 vCPU-hours."]}}